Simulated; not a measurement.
{"formula": "WS2", "space_group": "R3m", "property": "Seebeck coefficient against doping and temperature", "of": {"carriers": "holes"}, "method": {"name": "Boltzmann equation at a constant relaxation time, on HSE06's bands with spin–orbit coupling, as our own script fitted them to its levels and r²SCAN's", "program": "The DFT code and BoltzTraP2 26.3.1", "known_error": "In our only tests with gaps over 1 eV in r²SCAN, on three oxides and TiCoSb, whose gaps reach 2.2 eV, it fell short of all 14 measured coefficients, typically by a third."}, "notes": ["BoltzTraP2 interpolated the bands from 408 k-points that symmetry leaves distinct, and misses further points near the edges by about 1 meV.", "Each mass is that of one parabolic band with as many holes and the same conductivity or Seebeck coefficient.", "The values without an axis are for grains of all orientations side by side.", "While one sign of carrier conducts, the coefficient depends on how the relaxation time changes with energy, and not on its length. The second set of values has scattering in proportion to the density of states, which in doped crystals missed measurements by more, nearly always falling short, and sometimes had the wrong sign.", "Doping only moves the Fermi level in the static crystal's bands, which is crude at 10²¹ per cm³. Phonon drag and polarons are left out, and whether the crystal can be so doped or so heated isn't calculated.", "The remaining notes are on the crystal's structure and ground state.", "The gap in r²SCAN+rVV10 is typically 20 to 30% too narrow, by our tests.", "With spin–orbit coupling a gap in r²SCAN+rVV10 is usually too narrow, so it needn't be nearer the real one than the gap without."], "caution": "Some of these results are doubtful; see the notes after them.", "structure": {"cell": {"a": 3.172, "c": 18.713}, "sites": [["W", "3a", 0, 0, 0], ["S", "3a", 0, 0, 0.2499], ["S", "3a", 0, 0, 0.4168]], "relaxed_in": "r²SCAN+rVV10", "starting_structure": "a measured one from the Crystallography Open Database"}, "values": {"net_doping_per_cm3": [1e+18, 1e+19, 1e+20, 1e+21], "seebeck_coefficient_microvolt_per_K": {"300 K": [431, 238, 83, 36], "600 K": [522, 326, 146, 63], "900 K": [580, 383, 198, 86]}, "seebeck_coefficient_with_scattering_by_density_of_states_microvolt_per_K": {"300 K": [382, 194, 56, 9], "600 K": [473, 278, 106, 12], "900 K": [523, 327, 142, 23]}, "seebeck_coefficient_by_axis_microvolt_per_K": {"a": {"300 K": [431, 238, 83, 40], "600 K": [522, 326, 147, 68], "900 K": [582, 385, 201, 92]}, "c": {"300 K": [431, 238, 82, 23], "600 K": [521, 324, 144, 46], "900 K": [575, 378, 191, 68]}}, "conductivity_over_relaxation_time_1e18_per_ohm_m_s": {"300 K": [0.045, 0.45, 4.4, 41], "600 K": [0.044, 0.44, 4.3, 40], "900 K": [0.043, 0.43, 4.3, 39]}, "conductivity_over_relaxation_time_by_axis_1e18_per_ohm_m_s": {"a": {"300 K": [0.047, 0.47, 4.6, 46], "600 K": [0.047, 0.46, 4.6, 45], "900 K": [0.046, 0.46, 4.5, 45]}, "c": {"300 K": [0.041, 0.41, 4.0, 30], "600 K": [0.04, 0.4, 3.9, 30], "900 K": [0.039, 0.38, 3.8, 29]}}, "undoped_seebeck_coefficient_microvolt_per_K": {"900 K": -115}, "undoped_seebeck_coefficient_with_scattering_by_density_of_states_microvolt_per_K": {"900 K": 504}, "undoped_seebeck_coefficient_by_axis_microvolt_per_K": {"a": {"900 K": -150}, "c": {"900 K": -22}}, "undoped_conductivity_over_relaxation_time_1e18_per_ohm_m_s": {"900 K": 0.00097}, "undoped_conductivity_over_relaxation_time_by_axis_1e18_per_ohm_m_s": {"a": {"900 K": 0.0011}, "c": {"900 K": 0.0008}}, "undoped_carriers_of_each_sign_per_cm3": {"900 K": 1.1e+16}, "fermi_level_below_the_valence_band_top_eV": {"300 K": [-0.06, 0.0, 0.12, 0.49], "600 K": [-0.18, -0.06, 0.1, 0.48], "900 K": [-0.32, -0.14, 0.07, 0.47]}, "conductivity_mass_in_electron_masses": {"300 K": [0.62, 0.62, 0.64, 0.69], "600 K": [0.64, 0.64, 0.65, 0.7], "900 K": [0.65, 0.65, 0.66, 0.71]}, "seebeck_mass_in_electron_masses": {"300 K": [0.62, 0.62, 0.62, 1.2], "600 K": [0.62, 0.62, 0.63, 1.1], "900 K": [0.65, 0.66, 0.68, 1.0]}, "highest_power_factor_over_relaxation_time_1e10_W_per_m_K2_s": {"300 K": 5.2, "600 K": 16, "900 K": 29}, "doping_at_that_power_factor_per_cm3": {"300 K": 1e+21, "600 K": 1e+21, "900 K": 1e+21}, "seebeck_coefficient_at_that_power_factor_microvolt_per_K": {"300 K": 36, "600 K": 63, "900 K": 86}, "with_a_coefficient_of_at_least_100_microvolt_per_K": {"highest_power_factor_over_relaxation_time_1e10_W_per_m_K2_s": {"300 K": 3.3, "600 K": 9.4, "900 K": 26}, "doping_at_that_power_factor_per_cm3": {"300 K": 4e+19, "600 K": 1e+20, "900 K": 7e+20}, "seebeck_coefficient_at_that_power_factor_microvolt_per_K": {"300 K": 131, "600 K": 122, "900 K": 100}}, "gap_of_these_bands_eV": 1.45}, "ground_state": {"method": "r²SCAN+rVV10", "program": "dft", "energy_above_hull_meV_per_atom": 0, "magnetic_order": "none"}, "notes_on_the_results": {"notes": ["The bands are r²SCAN's, corrected by a fit to HSE06's own levels at 76 k-points. Near the edges the fit misses a point that is left out of it by about 5 meV, on average.", "The bands have a gap of 1.45 eV, against a gap of 1.05 eV in r²SCAN with spin–orbit coupling.", "Within 0.3 eV of their top, the valence bands have maxima at the zone-boundary point k = (0, 0, 1.5) (one valley). Here k is in the reciprocal axes of the conventional cell. Valleys with a barrier of under 15 meV between them count as one.", "The undoped values hang on the gap, and the coefficient above all on the assumption that electrons and holes have the same relaxation time. At 900 K the two sets disagree even in its sign, so the bands alone don't settle it. At 900 K they hold only for a perfect crystal, since a real one's defects can outnumber so few carriers. At 300 and 600 K the gap is too wide for the sums to give them.", "The highest power factor is sought among the dopings of 10¹⁷ to 10²¹ per cm³ that give the coefficient the carriers' own sign, and leave the Fermi level within 0.5 eV of the gap. At 600 and 900 K it is still rising at one of those limits. At 300, 600 and 900 K its coefficient is under 100 μV/K in size, so the carriers' own conduction of heat would leave a poor thermoelectric."]}, "run_times": {"this_property": ["r²SCAN single point, 2 runs (3 atoms): 3 s (196 k-points) and 4 s (722 k-points) on 4 vCPUs (AMD EPYC).", "r²SCAN single point with band energies, 2 runs (3 atoms, 196 k-points): 2 s (bands at 37 k-points) and 8 s (bands at 151 k-points) on 4 vCPUs (AMD EPYC).", "r²SCAN+SOC single point with band energies, 6 runs (3 atoms, 196 k-points): from 8 s (bands at 41 k-points) to 35 s (bands at 198 k-points) on 4 vCPUs, summing to 1.8 min.", "Gaussian-process model of a hybrid's correction to the bands, 3 runs: 1 s each on 4 vCPUs (Intel Xeon), summing to 3 s.", "HSE06+SOC single point with band energies, 2 runs (3 atoms, 196 k-points, light settings): 2.0 min (bands at 20 k-points) and 2.7 min (bands at 28 k-points) on 16 vCPUs (AMD EPYC).", "BoltzTraP2, band interpolation and Boltzmann transport (3 atoms, 6 bands, 408 irreducible k-points): 11 s on 4 vCPUs (Intel Xeon).", "BoltzTraP2, band interpolation and search for valleys (3 atoms, 6 bands, 408 irreducible k-points): 7 s on 4 vCPUs (Intel Xeon).", "Together these used 84 vCPU-minutes."]}}